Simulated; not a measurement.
{"formula": "WMo3Se8", "space_group": "P-6m2", "property": "surface energy and band edges", "of": {"face": "(0 0 0 1)", "terminations": ["Se, with Mo at 1.66 Å, Se at 3.32 Å, Se at 6.55 Å, Mo at 8.21 Å, Se at 9.86 Å, Se at 13.10 Å and Mo at 14.75 Å beneath it as cut", "Se, with W at 1.66 Å beneath it as cut"]}, "method": {"name": "r²SCAN+rVV10 on a slab, with HSE06 for the band edges that are marked so", "program": "dft", "known_error": "In our tests on ten faces, ionisation energies were on average 0.4 eV off in HSE06 and 0.8 in r²SCAN, and up to 1.1 and 1.7 too low (MgO), and seven faces' affinities 0.3 and 0.4 eV off on average, and up to 0.9 and 1.2; the surface energy is untested."}, "notes": ["Layers, chains or molecules can stay where they began, with forces under the limit, so the outer atoms' moves are unsure.", "The cut breaks no bond between nearest neighbours.", "The slab's two sides differ, so its energy and stress are their means, and any pair of numbers is in the order of the terminations.", "The slab is bare and stoichiometric. A learned potential (PET-OMat) chose its cut, and r²SCAN+rVV10 relaxed it from the crystal's own positions, with its middle held. A reconstruction may have been missed.", "The values leave out spin–orbit coupling."], "caution": "The crystal's structure or ground state is in some doubt; see the notes after the results.", "values": {"mean_surface_energy_J_per_m2": 0.2, "cleavage_energy_meV_per_A2": 24.8, "ionisation_energy_eV": [5.15, 5.11], "electron_affinity_eV": [4.17, 4.13], "ionisation_energy_hse06_eV": [5.31, 5.28], "electron_affinity_hse06_eV": [3.94, 3.91], "mean_tensile_surface_stress_averaged_over_directions_N_per_m": 0.0, "outer_atoms_move_out_from_slab_middle_A": [{"Se": 0.01}, {"Se": 0.01}]}, "structure": {"cell": {"a": 3.304, "c": 26.215}, "sites": [["W", "1a", 0, 0, 0], ["Mo", "1b", 0, 0, 0.5], ["Mo", "2h", "1/3", "2/3", 0.2502], ["Se", "2g", 0, 0, 0.187], ["Se", "2g", 0, 0, 0.3135], ["Se", "2h", "1/3", "2/3", 0.0635], ["Se", "2h", "1/3", "2/3", 0.4368]], "relaxed_in": "r²SCAN+rVV10", "starting_structure": "an ordered model of a disordered alloy, made by putting other elements into a structure from the Materials Project or the Crystallography Open Database and relaxing it with the learned potential PET-OMat", "slab": {"atoms": 24, "thickness_A": 52.4, "surface_cell": {"a": 3.3, "b": 3.3, "gamma": 120.0}}}, "ground_state": {"method": "r²SCAN+rVV10", "program": "dft", "energy_above_hull_meV_per_atom": 0, "magnetic_order": "none"}, "notes_on_the_results": {"notes": ["Another cut of this face gives 0.2 J/m², as the mean of its two sides.", "The remaining notes are on the crystal's structure and ground state.", "At its size, the gap in r²SCAN+rVV10 is typically 20 to 40% too narrow, by our tests, and can be under half the real one."]}, "run_times": {"this_property": ["The learned potential PET-OMat, first guess at the structure, which DFT may not use (12 atoms): 10 s on 4 vCPUs (AMD EPYC).", "The learned potential PET-OMat, screening and relaxations of candidate slabs, 2 runs: 1.9 min (at most 176 atoms, 1 face) and 4.0 min (at most 128 atoms, 14 faces) on 16 vCPUs (AMD EPYC).", "r²SCAN+rVV10 single point, 4 runs (24 atoms, 81 k-points, cell with vacuum): 16 to 19 s each on 16 vCPUs (AMD EPYC), summing to 70 s.", "r²SCAN+rVV10 single point, 5 runs (12 atoms): from 9 s (25 k-points, cell with vacuum) to 20 s (162 k-points) on 4 vCPUs (AMD EPYC), summing to 76 s.", "r²SCAN+rVV10 relaxation in a fixed cell, 4 runs (49 k-points, cell with vacuum): from 6 s (12 atoms, 3 steps) to 15 s (24 atoms, 2 steps) on 16 vCPUs (AMD EPYC), summing to 44 s.", "r²SCAN+rVV10 single point with band energies, 2 runs (24 atoms, 81 k-points, bands at 19 k-points, cell with vacuum): 28 to 29 s each on 16 vCPUs (AMD EPYC).", "r²SCAN+rVV10 single point with band energies, 2 runs (12 atoms, bands at 1 k-point): 13 s (64 k-points) and 19 s (162 k-points) on 4 vCPUs (AMD EPYC).", "HSE06 single point with band energies (12 atoms, 64 k-points, bands at 2 k-points): 43 s on 16 vCPUs (AMD EPYC).", "HSE06 single point, 3 runs (12 atoms): from 29 s (64 k-points) to 42 s (25 k-points, cell with vacuum) on 16 vCPUs (AMD EPYC), summing to 1.9 min.", "Together these used 3.2 vCPU-hours.", "These runs were for 2 cuts of its faces together."]}}